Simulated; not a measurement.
{"formula": "LaMgAgAl", "space_group": "F-43m", "property": "relaxed structure and formation energy", "method": {"name": "r²SCAN", "program": "dft", "known_error": "On alloys and other crystals with few anions or none in our tests, it missed measured formation enthalpies by 0.05 eV per atom and volumes by 1.5% on average. Its competing phases and elements may have used any of our builds. Put on one zero, their energies agreed within 0.13 meV per atom in nine of ten, but about one magnetic run in fifty ended in another state."}, "notes": ["A learned potential took the relaxation's first steps, and DFT finished it. No distortion of lower symmetry was looked for, except any that an order of spins or orbitals brings, so the crystal may be unstable against one.", "The hull is built from a list of measured and predicted phases of these elements, in the same method. Most of those were relaxed by a learned potential and then loosely by DFT, which in a few left the potential's cell as it was.", "In our tests the cohesive energies of 22 transition metals missed by 0.4 eV per atom on average, and a compound carries its elements' errors in proportion.", "The states at the Fermi level are averaged over about 0.1 eV.", "The formation energy is relative to double hcp La, hcp Mg, fcc Ag and fcc Al.", "Our list of phases has no other structure of this formula, so none was compared."], "structure": {"cell": {"a": 7.204}, "sites": [["La", "4a", 0, 0, 0], ["Mg", "4b", 0.5, 0.5, 0.5], ["Ag", "4c", 0.25, 0.25, 0.25], ["Al", "4d", 0.75, 0.75, 0.75]], "relaxed_in": "r²SCAN", "before_relaxation": {"source": "a calculated one from the Alexandria database", "space_group": "F-43m", "cell": {"a": 7.214}, "sites": [["La", "4a", 0, 0, 0], ["Mg", "4b", 0.5, 0.5, 0.5], ["Ag", "4c", 0.25, 0.25, 0.25], ["Al", "4d", 0.75, 0.75, 0.75]]}}, "values": {"formation_energy_eV_per_atom": -0.286, "energy_above_hull_meV_per_atom": 76, "cohesive_energy_eV_per_atom": 3.31, "band_gap_eV": 0.0, "states_at_fermi_level_per_eV_per_atom": 0.4, "unenhanced_sommerfeld_coefficient_mJ_per_K2_per_mol_of_atoms": 0.95, "density_g_per_cm3": 5.3, "volume_Å3_per_atom": 23.36, "magnetic_order": "none", "dimensions_of_bonding": 3, "is_polar": false, "nearest_neighbours_Å": {"La–Ag": 3.12, "La–Al": 3.12, "Mg–Ag": 3.12}, "neighbours": {"La": "4 Ag at 3.12 Å, 4 Al at 3.12 Å and 6 Mg at 3.60 Å", "Mg": "4 Ag at 3.12 Å, 4 Al at 3.12 Å and 6 La at 3.60 Å", "Ag": "4 La at 3.12 Å and 4 Mg at 3.12 Å", "Al": "4 La at 3.12 Å and 4 Mg at 3.12 Å"}, "shortest_distances_of_other_pairs_Å": {"Ag–Al": 3.6}, "lowest_mixture_of_other_formulas": [{"formula": "LaAl2", "space_group": "Fd-3m", "share_of_atoms": 0.375, "formation_energy_eV_per_atom": -0.541, "structure_is_from": "the Materials Project"}, {"formula": "LaMg2Ag", "space_group": "Cmcm", "share_of_atoms": 0.333, "formation_energy_eV_per_atom": -0.238, "structure_is_from": "OQMD"}, {"formula": "LaMg2Ag4", "space_group": "I4/mmm", "share_of_atoms": 0.292, "formation_energy_eV_per_atom": -0.273, "structure_is_from": "OQMD"}], "energy_above_that_mixture_meV_per_atom": 76}, "notes_on_the_results": {"notes": ["No lower state came from starting with parallel or opposed spins."]}, "run_times": {"relaxation_and_ground_state": ["The learned potential PET-MAD, first guess at the structure, which DFT may not use (4 atoms): 15 s on 4 vCPUs (AMD EPYC).", "r²SCAN single point, 9 runs: from 5 s (4 atoms, 7×7×7 k-mesh, light settings) to 21 s (8 atoms, 256 k-points, spin-polarised, light settings) on 4 vCPUs, summing to 87 s.", "r²SCAN relaxation, 2 runs (4 atoms): 8 s (432 k-points, 2 steps) and 20 s (13×13×13 k-mesh, 4 steps) on 4 vCPUs (AMD EPYC).", "r²SCAN single point with band energies (4 atoms, 8×8×8 k-mesh, bands at 96 k-points): 10 s on 4 vCPUs (AMD EPYC).", "Together these used 9.3 vCPU-minutes."]}}